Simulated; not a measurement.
{"formula": "Au2GaTa2Se4", "space_group": "P3m1", "property": "a calculation that gave no result", "of": {"calculation": "a Mössbauer calculation", "settings": {"element": "Au"}}, "method": {"name": "a Mössbauer calculation, for the crystal as relaxed in r²SCAN+rVV10", "program": "dft"}, "notes": ["The remaining notes are on the crystal's structure and ground state.", "The magnetic orders were compared without spin–orbit coupling, which is strong on Ta, and can change which is lowest."], "caution": "The crystal's structure or ground state is in some doubt; see the notes after the results.", "structure": {"cell": {"a": 3.419, "c": 18.513}, "sites": [["Au", "1a", 0, 0, 0], ["Au", "1a", 0, 0, 0.1812], ["Ga", "1b", "1/3", "2/3", 0.0899], ["Ta", "1a", 0, 0, 0.7612], ["Ta", "1b", "1/3", "2/3", 0.4122], ["Se", "1a", 0, 0, 0.3223], ["Se", "1a", 0, 0, 0.5016], ["Se", "1b", "1/3", "2/3", 0.671], ["Se", "1b", "1/3", "2/3", 0.8524]], "relaxed_in": "r²SCAN+rVV10", "starting_structure": "a calculated one from the Alexandria database"}, "ground_state": {"method": "r²SCAN+rVV10", "program": "dft", "energy_above_hull_meV_per_atom": 99, "magnetic_order": "antiferromagnetic", "kind_of_order_is_decided_in_this_method": false}, "notes_on_the_results": {"notes": ["The electrons settled in another state when they were calculated again.", "The remaining notes are on the crystal's structure and ground state.", "The magnetic order is undecided, since the lowest states are too close to rank with confidence. DFT often gives a metal weak moments that the real one lacks, so this one's may not be real.", "Spin–orbit coupling takes the ground state's largest spin moment from 0.34 to 0.23 μB."]}, "run_times": {"this_calculation": ["r²SCAN+rVV10 single point with electric field gradients, 2 runs (18 atoms, 441 k-points, spin-polarised, 800 eV cutoff): 14 to 17 min each on 16 vCPUs."]}}